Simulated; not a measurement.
{"formula": "Nb4Rh5As5", "space_group": "I-4", "property": "Bader charges", "method": {"name": "r²SCAN, with Bader's analysis of the density", "program": "our DFT code", "known_error": "In our tests on over 100 crystals, our DFT code's and VASP's mean charges of an element differed by 0.01 e in the median, and by about 0.3 e at most, in perchlorates, where our DFT code's match a calculation with all the electrons."}, "notes": ["Sites are numbered by element in the order of the structure's list, and are given only where an element's atoms differ by 0.05 e or more.", "A Bader charge is not an oxidation state: in a salt it's usually smaller, and in an alloy it also counts how the atoms share the space.", "Our own script averages the atoms' charges, and gives any maximum of the density on a bond between two like atoms of a non-metal or metalloid to those atoms."], "values": {"mean_charges_e": {"Nb": 1.45, "Rh": -0.72, "As": -0.44}, "charges_of_unlike_sites_e": {"Rh1": -0.89, "Rh2": -0.68, "As1": -0.53, "As2": -0.42}, "mean_basin_volumes_Å3": {"Nb": 14.2, "Rh": 19.0, "As": 21.3}}, "structure": {"cell": {"a": 9.31, "c": 5.96}, "sites": [["Nb", "8g", 0.0991, 0.2008, 0.2519], ["Rh", "2a", 0, 0, 0], ["Rh", "8g", 0.1063, 0.7108, 0.4863], ["As", "2c", 0, 0.5, 0.25], ["As", "8g", 0.0935, 0.2102, 0.7534]], "relaxed_in": "r²SCAN", "starting_structure": "a calculated one from the Open Quantum Materials Database"}, "ground_state": {"method": "r²SCAN", "program": "our DFT code", "energy_above_hull_meV_per_atom": 17, "magnetic_order": "none"}, "notes_on_the_results": {"notes": ["The remaining notes are on the crystal's structure and ground state.", "At its size, the gap in r²SCAN is typically 20 to 40% too narrow, by our tests, and can be under half the real one."]}, "run_times": {"this_property": ["Our DFT code, r²SCAN single point with Bader charges (14 atoms, 160 k-points): 51 s on 4 vCPUs (AMD EPYC)."]}}